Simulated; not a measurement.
{"formula": "K3AgMg2F9", "space_group": "C2/m", "property": "altermagnetism and spin splitting", "method": {"name": "r²SCAN", "program": "dft", "known_error": "Its classing of a given order agreed with a second analysis for all 137 antiferromagnets in our tests, so it is as sure as the calculated order and structure."}, "notes": ["These values belong to the calculated collinear order, which may well not be the real one, and another order would have others.", "In the calculated order, spins are opposed in all of the Ag–Ag pairs at 5.77 Å and in none at 5.81 Å. The real crystal's pattern can be another.", "The remaining notes are on the crystal's structure and ground state.", "r²SCAN can choose the wrong magnetic order, or give one to a crystal that really has none."], "caution": "The crystal's structure or ground state is in some doubt; see the notes after the results.", "values": {"is_altermagnet": false, "largest_spin_moment_within_a_sphere_μB": 0.59}, "structure": {"cell": {"a": 9.961, "b": 5.812, "c": 7.15, "beta": 92.03}, "sites": [["K", "2a", 0, 0, 0], ["K", "4i", 0.3366, 0, 0.3361], ["Ag", "2c", 0, 0, 0.5], ["Mg", "4i", 0.3307, 0, 0.8477], ["F", "2b", 0, 0.5, 0], ["F", "4e", 0.25, 0.25, 0], ["F", "4i", 0.1593, 0, 0.6902], ["F", "8j", 0.1001, 0.2652, 0.3207]], "relaxed_in": "r²SCAN", "starting_structure": "a calculated one from the Alexandria database"}, "ground_state": {"method": "r²SCAN", "program": "dft", "energy_above_hull_meV_per_atom": 31, "magnetic_order": "antiferromagnetic"}, "notes_on_the_results": {"notes": ["It isn't an altermagnet, since a translation takes one spin's atoms to the other's, which makes the two spins' bands the same at every k-point. None of the orders that were searched is one.", "The remaining notes are on the crystal's structure and ground state.", "The crystal's relaxation began in space group P-3m1 with 15 atoms in the primitive cell, and didn't keep that symmetry.", "Without a U, the gap in r²SCAN of a compound with moments on an open d shell can be several times too narrow."]}}